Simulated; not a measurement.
{"formula": "Mg6PtIn", "space_group": "R-3m", "property": "orbital make-up of the electronic states", "method": {"name": "r²SCAN, with Löwdin's projections of the states", "program": "our DFT code", "known_error": "In our tests on 61 crystals, our DFT code and VASP agreed within 0.05 eV on a centre and 1 point on a share nine times in ten, but another choice of orbitals often changes a share by 10 to 60% of itself, and typically moves a centre by 0.1 eV, or by 0.3 for an early metal's d and 0.7 for a metal's p."}, "notes": ["Our DFT code projects the states on free atoms' orbitals, made orthogonal by Löwdin's method, and our own script averages over energy, so counts and shares are approximate.", "A shell's centre is the mean energy of the middle 80% of its filled states, over all its element's atoms, and its marks are the means around their 10% and 90% points. Its count includes its share of the bonds, so a formally empty shell has one too.", "Energies are from the Fermi level, and states are counted down to −12 eV, or −17 for In 5s and In 5p. A shell may have gaps between its marks, so its centre is a mean and needn't be a level. Weight in a distant band can pull a mark far out, and the centre too.", "Densities of states are of both spins, and are converged to about 5%, except beside narrow peaks and in dips. Those at the Fermi level are averaged over about 0.1 eV, so beside a steep edge they take in its tail.", "These states are calculated without spin–orbit coupling, which would split In 5p and Pt 5d."], "caution": "Some of these results are doubtful; see the notes after them.", "structure": {"cell": {"a": 4.784, "c": 23.505}, "sites": [["Mg", "6c", 0, 0, 0.117], ["Mg", "6c", 0, 0, 0.2511], ["Mg", "6c", 0, 0, 0.3695], ["Pt", "3a", 0, 0, 0], ["In", "3b", 0, 0, 0.5]], "relaxed_in": "r²SCAN", "starting_structure": "a calculated one from the Alexandria database"}, "values": {"filled_shells": {"Pt 5d": {"electrons_per_atom": 9.4, "centre_eV": -3.38, "lower_mark_eV": -4.2, "upper_mark_eV": -2.3}, "In 5s": {"electrons_per_atom": 1.7, "centre_eV": -6.01, "lower_mark_eV": -8.1, "upper_mark_eV": -2.4}, "In 5p": {"electrons_per_atom": 3.9, "centre_eV": -2.76, "lower_mark_eV": -5.4, "upper_mark_eV": -0.8}}, "states_at_the_fermi_level_per_eV_per_atom": 0.29, "mean_states_per_eV_per_atom_in_ranges_from_the_fermi_level": {"−1.5 to 0 eV": 0.3, "−0.3 to 0 eV": 0.28, "0 to 0.3 eV": 0.3, "0 to 1.5 eV": 0.32}, "shares_at_the_fermi_level_percent": {"In 5p": 17, "Pt 5d": 5, "In 5s": 3, "the rest": 75}, "states_at_the_fermi_level_per_eV_per_atom_of_its_element": {"Pt 5d": 0.13, "In 5s": 0.07, "In 5p": 0.39}}, "ground_state": {"method": "r²SCAN", "program": "our DFT code", "energy_above_hull_meV_per_atom": 73, "magnetic_order": "none"}, "notes_on_the_results": {"notes": ["Within 1.5 eV of the Fermi level the density of states, per eV and atom and averaged over about 0.1 eV, is highest (0.35) at +0.95 eV. Within 1.5 eV of the Fermi level it is lowest (0.28) at −0.15 eV.", "The rest of the states lies in shells that aren't named, such as most elements' outer s, or in no orbital, as between the atoms. At the Fermi level it is so large that the named shells are a poor description. Most metals' empty p shells aren't projected on, so their neighbours' counts and shares take in part of that weight."]}, "run_times": {"this_property": ["Our DFT code, r²SCAN single point with density of states (8 atoms, 9×9×9 k-mesh, 16×16×16 k-mesh for the density of states): 23 s on 16 vCPUs (Intel Xeon)."]}}